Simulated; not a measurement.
{"formula": "Bi2I4O13", "space_group": "P2_12_12_1", "property": "the gap and the moments in a hybrid functional", "method": {"name": "a hybrid functional, starting from the crystal as relaxed in r²SCAN", "program": "dft", "settings": {"hybrid": "r2SCANh"}, "run_in": "r²SCANh", "as_run": ["The DFT code calculated the crystal as relaxed in r²SCAN, with no atom moved, in r²SCANh, which has 10% exact exchange at every range, with the rest of exchange and correlation from r²SCAN."], "in_general": "Bands and any moments are made self-consistent in the hybrid from the ground state's magnetic order, with atoms held and without spin–orbit coupling. The less a crystal screens, the more exact exchange it needs. In our tests against 125 nonmagnetic solids' measured gaps, HSE06 was mostly nearer where PBE0 gave under 5 eV, which averaged 0.5 too wide. PBE0 was nearer above. Beyond 6.5 eV both fell short. The DFT code gives the levels and the moments, and our own scripts find the band edges among them.", "caveats": ["Spin–orbit coupling, which is left out, may narrow this gap. In our tests on 266 insulators with bismuth, pooled over methods from PBE and r²SCAN to hybrids and G₀W₀, it took 0.45 eV off the gap in the median, and up to 1.7."]}, "notes": ["The DFT code calculated the crystal as relaxed in r²SCAN, with no atom moved, in r²SCANh, which has 10% exact exchange at every range, with the rest of exchange and correlation from r²SCAN."], "structure": {"cell": {"a": 5.763, "b": 12.386, "c": 16.952}, "sites": [["Bi", "4a", 0.2115, 0.1535, 0.174], ["Bi", "4a", 0.2317, 0.5127, 0.2031], ["I", "4a", 0.0607, 0.1409, 0.9694], ["I", "4a", 0.1172, 0.5485, 0.9272], ["I", "4a", 0.1839, 0.8286, 0.2368], ["I", "4a", 0.2377, 0.8334, 0.9099], ["O", "4a", 0.0257, 0.0695, 0.3968], ["O", "4a", 0.0384, 0.5076, 0.5588], ["O", "4a", 0.0408, 0.6324, 0.4263], ["O", "4a", 0.0619, 0.1673, 0.5574], ["O", "4a", 0.0787, 0.5358, 0.8203], ["O", "4a", 0.094, 0.9446, 0.5509], ["O", "4a", 0.087, 0.3307, 0.2028], ["O", "4a", 0.0902, 0.8465, 0.8145], ["O", "4a", 0.1012, 0.2897, 0.39], ["O", "4a", 0.0908, 0.9829, 0.2239], ["O", "4a", 0.1068, 0.1528, 0.8147], ["O", "4a", 0.1322, 0.6671, 0.2633], ["O", "4a", 0.1923, 0.717, 0.5606]], "relaxed_in": "r²SCAN", "starting_structure": "a measured one from the Crystallography Open Database"}, "values": {"band_gap_by_r²SCANh_in_eV": 4.35}, "notes_on_the_results": {"notes": ["Band gap (r²SCANh): 4.35 eV, direct, at Γ. Spin–orbit coupling, which is left out, may narrow this gap. In our tests on 266 insulators with bismuth, pooled over methods from PBE and r²SCAN to hybrids and G₀W₀, it took 0.45 eV off the gap in the median, and up to 1.7. r²SCAN's own gap is 3.62 eV, and direct."]}, "run_times": {"this_calculation": ["r²SCANh single point with band energies (76 atoms, 4 k-points, bands at 7 k-points): 9.7 min on 32 vCPUs (Intel Xeon)."]}}